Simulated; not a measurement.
{"formula": "Ca5Ir", "space_group": "Pnma", "property": "plasma frequency and Fermi velocity", "method": {"name": "r²SCAN", "program": "The DFT code and BoltzTraP2 26.3.1", "known_error": "In our tests on 28 metals, its plasma frequencies missed the measured ones by 13% in the median and were mostly too high, most of all in the magnets Fe and FeSn, at 1.7 and 2.6 times the measured."}, "notes": ["BoltzTraP2 interpolated the bands from 6120 irreducible k-points. The sums over the Fermi surface are at 300 K, without spin–orbit coupling. The plasma frequency is Drude's, unscreened. All electrons are taken to have one mean free path λ, which isn't calculated. Correlations that make electrons heavier are left out."], "values": {"plasma_frequency_eV": 2.44, "rms_fermi_velocity_1e5_m_per_s": 3.51, "resistivity_times_mean_free_path_1e-16_ohm_m2": 30.5, "lowest_plasma_frequency_eV": 2.42, "highest_plasma_frequency_eV": 2.46, "resistivity_times_mean_free_path_along_best_axis_1e-16_ohm_m2": 29.5, "resistivity_times_mean_free_path_along_worst_axis_1e-16_ohm_m2": 31.8}, "structure": {"cell": {"a": 7.621, "b": 15.756, "c": 6.798}, "sites": [["Ca", "4c", 0.091, 0.25, 0.1561], ["Ca", "8d", 0.034, 0.6463, 0.3215], ["Ca", "8d", 0.1943, 0.5667, 0.8586], ["Ir", "4c", 0.2602, 0.25, 0.5341]], "relaxed_in": "r²SCAN", "starting_structure": "a calculated one from the Materials Project"}, "ground_state": {"method": "r²SCAN", "program": "dft", "energy_above_hull_meV_per_atom": 0, "magnetic_order": "none"}, "notes_on_the_results": {"notes": ["The plasma frequency is 2.46 eV along a, 2.46 along c and 2.42 along b, with a root mean square of 2.44.", "The resistivity times λ is 29.5 × 10⁻¹⁶ Ω m² along c, 30.3 along a and 31.8 along b, with a harmonic mean of 30.5."]}, "run_times": {"this_property": ["r²SCAN single point with band energies, 21 runs (24 atoms, 60 k-points): from 17 s (bands at 27 k-points) to 2.9 min (bands at 875 k-points) on 16 vCPUs (AMD EPYC), summing to 36 min.", "BoltzTraP2, band interpolation and Boltzmann transport, 6 runs (24 atoms, 13 bands): from 2 s (27 irreducible k-points) to 38 s (2,262 irreducible k-points) on 4 vCPUs (AMD EPYC), summing to 54 s.", "BoltzTraP2, band interpolation and Boltzmann transport (24 atoms, 13 bands, 6,120 irreducible k-points): 1.9 min on 32 vCPUs (AMD EPYC).", "Together these used 11 vCPU-hours."]}}